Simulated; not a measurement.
{"formula": "AlSiAs3", "space_group": "Pnma", "property": "elastic stiffness", "method": {"name": "r²SCAN, from the stresses under strains of about 1% with the atoms relaxed, at 0 K", "program": "dft", "known_error": "In our tests of r²SCAN on semiconductors and insulators without moments, the bulk modulus was typically 6% from the measured one (167 crystals), and the shear modulus 4%, mostly too high (57). The strained cells have tetrahedra with Blöchl's correction."}, "notes": ["The constants are the independent ones, in Voigt's notation, with x along a and y in the plane of a and b.", "The first three moduli are a polycrystal's, as Hill's means of Reuss's and Voigt's bounds, and they give the sound speeds and the Debye temperature. The hydrostatic bulk modulus is a single crystal's, in the limit of zero pressure. The minimum conductivity is Cahill's estimate of what vibrations alone would carry in the same solid fully disordered, at high temperature, and isn't the crystal's.", "An elastically stable crystal can still have unstable vibrations."], "caution": "The crystal's structure or ground state is in some doubt; see the notes after the results.", "values": {"bulk_modulus_GPa": 74.1, "shear_modulus_GPa": 53.7, "young_modulus_GPa": 130, "poisson_ratio": 0.21, "elastically_stable": true, "elastic_constants_GPa": {"C11": 168, "C12": 33.5, "C13": 48.1, "C22": 165, "C23": 30.3, "C33": 118, "C44": 51.9, "C55": 59.9, "C66": 47.1}, "density_g_per_cm3": 4.56, "hydrostatic_bulk_modulus_GPa": 73.2, "bulk_modulus_bounds_GPa": [73.2, 75.0], "shear_modulus_bounds_GPa": [52.9, 54.4], "universal_anisotropy_index": 0.16, "bulk_over_shear_modulus": 1.38, "young_moduli_along_x_y_z_GPa": [146, 154, 101], "linear_compressibilities_along_x_y_z_per_TPa": [3.38, 4.27, 6.01], "longitudinal_sound_speed_km_per_s": 5.65, "transverse_sound_speed_km_per_s": 3.43, "mean_sound_speed_km_per_s": 3.79, "debye_temperature_K": 413, "minimum_lattice_thermal_conductivity_W_per_m_K": 0.93}, "structure": {"cell": {"a": 6.134, "b": 10.359, "c": 6.414}, "sites": [["Al", "4a", 0, 0, 0], ["Si", "4c", 0.0029, 0.25, 0.4375], ["As", "4c", 0.1124, 0.25, 0.0854], ["As", "8d", 0.1178, 0.0614, 0.6128]], "relaxed_in": "r²SCAN", "starting_structure": "a calculated one from the Alexandria database"}, "ground_state": {"method": "r²SCAN", "program": "dft", "energy_above_hull_meV_per_atom": 74, "magnetic_order": "none"}, "notes_on_the_results": {"notes": ["The remaining notes are on the crystal's structure and ground state.", "In r²SCAN, a gap as narrow as this crystal's is often half the real one, or less."]}, "run_times": {"this_property": ["r²SCAN relaxation in a fixed cell for the elastic constants, 6 runs (20 atoms, 847 k-points): from 51 s (4 steps) to 1.9 min (6 steps) on 16 vCPUs, summing to 7.7 min."]}}